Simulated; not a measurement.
{"formula": "Sc4BiSbN", "space_group": "Cmcm", "property": "electric field gradients and quadrupole couplings", "method": {"name": "r²SCAN", "program": "dft", "known_error": "In our tests on 74 crystals, none a known magnet or with a U, 83 quadrupole couplings lay typically 10% from the measured ones, but small ones can be far off, and in four salts with nearly degenerate d orbitals Fe's Mössbauer splittings were mostly 1.6 to 3 times too large."}, "notes": ["The gradients are for atoms at rest. Vzz is the tensor's principal value of largest size. A coupling is the size of eQVzz/h, for the isotope's tabulated quadrupole moment Q (Stone, IAEA, INDC(NDS)-0833, 2021, and for Bi arXiv:2503.19488). A site's number counts its element's sites in the structure's order. The gradients are calculated with harder PAW data than usual, which can change the gradients at elements other than Bi by about a tenth.", "Spin–orbit coupling is left out, which can move the gradients at and beside Bi and Sb. In our tests it moved some heavy elements' by next to nothing, and Bi's in Bi₂Se₃ by over half.", "The gradients are those of the magnetic state, whose order, uneven filling of the orbitals or slight distortion can give a site a gradient or an asymmetry that the structure's symmetry forbids. Where it makes a site's atoms differ, the largest is given. An NQR line leaves out the hyperfine field of that order, which would split it."], "caution": "Some of these results are doubtful; see the notes after them.", "values": {"sites": {"Sc1": {"Vzz_1e21_V_per_m2": -3.89, "asymmetry": 0.04, "isotope": "45Sc", "quadrupole_coupling_size_MHz": 20.7, "highest_NQR_line_MHz": 4.43}, "Sc2": {"Vzz_1e21_V_per_m2": -3.82, "asymmetry": 0.04, "isotope": "45Sc", "quadrupole_coupling_size_MHz": 20.3, "highest_NQR_line_MHz": 4.35}, "Sc3": {"Vzz_1e21_V_per_m2": -9.3, "asymmetry": 0.25, "isotope": "45Sc", "quadrupole_coupling_size_MHz": 49.5, "highest_NQR_line_MHz": 10.5}, "Bi": {"Vzz_1e21_V_per_m2": -4.24, "asymmetry": 0.26, "Vzz_axis": "along b (towards a neighbouring Sc)", "isotope": "209Bi", "quadrupole_coupling_size_MHz": 43.3, "highest_NQR_line_MHz": 7.18}, "Sb": {"Vzz_1e21_V_per_m2": -3.1, "asymmetry": 0.14, "isotope": "121Sb", "quadrupole_coupling_size_MHz": 40.7, "highest_NQR_line_MHz": 12.2}, "N": {"Vzz_1e21_V_per_m2": 2.18, "asymmetry": 0.0, "isotope": "14N", "quadrupole_coupling_size_MHz": 1.08, "highest_NQR_line_MHz": 0.808}}}, "structure": {"cell": {"a": 6.178, "b": 15.087, "c": 6.179}, "sites": [["Sc", "4c", 0, 0.0938, 0.25], ["Sc", "4c", 0, 0.4021, 0.25], ["Sc", "8d", 0.25, 0.25, 0], ["Bi", "4c", 0, 0.6013, 0.25], ["Sb", "4c", 0, 0.8947, 0.25], ["N", "4c", 0, 0.2493, 0.25]], "relaxed_in": "r²SCAN", "starting_structure": "a calculated one from the Alexandria database"}, "ground_state": {"method": "r²SCAN", "program": "dft", "energy_above_hull_meV_per_atom": 64, "magnetic_order": "ferromagnetic", "kind_of_order_is_decided_in_this_method": false}, "notes_on_the_results": {"notes": ["By Löwdin's projections, Bi's p orbital along the axis of Vzz holds 1.36 electrons, and the two across it 1.34 each on average. These counts move charge from anions to cations, so they compare only between sites with like neighbours, and to about 0.03 electron. In our tests an imbalance of under 0.2 electron followed the gradient poorly.", "At Sc1, Sc2, Sc3, Sb and N, a coarser mesh of k-points may change the gradient by up to a quarter, or by 0.04 × 10²¹ V/m² where it is small.", "The remaining notes are on the crystal's structure and ground state.", "The magnetic order is undecided, since the lowest states are too close to rank with confidence. DFT often gives a metal weak moments that the real one lacks, so this one's may not be real."]}, "run_times": {"this_property": ["r²SCAN single point with electric field gradients, 2 runs (14 atoms, spin-polarised, 800 eV cutoff): 89 s (320 k-points) and 2.6 min (756 k-points) on 16 vCPUs (AMD EPYC).", "r²SCAN single point (14 atoms, 320 k-points, spin-polarised): 51 s on 16 vCPUs (AMD EPYC).", "Together these used 79 vCPU-minutes."]}}